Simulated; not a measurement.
{"formula": "Sr3Ta2O8", "space_group": "C2/c", "property": "orbital make-up of the electronic states", "method": {"name": "r²SCAN, with Löwdin's projections of the states", "program": "our DFT code", "known_error": "In our tests on 61 crystals, our DFT code and VASP agreed within 0.05 eV on a centre and 1 point on a share nine times in ten, but another choice of orbitals often changes a share by 10 to 60% of itself, and typically moves a centre by 0.1 eV, or by 0.3 for an early metal's d and 0.7 for a metal's p."}, "notes": ["Our DFT code projects the states on free atoms' orbitals, made orthogonal by Löwdin's method, and our own script averages over energy, so counts and shares are approximate.", "A shell's centre is the mean energy of the middle 80% of its filled states, over all its element's atoms, and its marks are the means around their 10% and 90% points. Its count includes its share of the bonds, so a formally empty shell has one too.", "What a shell has below the lowest energy that is counted, as in the 2s bands of N, O and F, is left out, so its count can be short.", "Energies are from the valence-band top, and states are counted down to −12 eV. A shell may have gaps between its marks, so its centre is a mean and needn't be a level. Weight in a distant band can pull a mark far out, and the centre too.", "The shares of the highest filled and the lowest empty state are means over any states that are degenerate with them. Those within 0.3 eV can differ, since a flatter band nearby can outweigh that state.", "The rest of the states lies in shells that aren't named, such as most elements' outer s, or in no orbital, as between the atoms. Most metals' empty p shells aren't projected on, so their neighbours' counts and shares take in part of that weight.", "The empty d shell of Sr is projected on for the shares, and not for the counts.", "The d shell of Sr is wide enough to take in part of the neighbours' states, so its weight in the filled states can be too high.", "These states are calculated without spin–orbit coupling, which would split Ta 5d.", "The remaining notes are on the crystal's structure and ground state.", "In a wide-gap oxide of Ti, V, Nb, Ta, Mo or W, the gap in r²SCAN is typically 0 to 15% below the measured edge of absorption, by our tests."], "values": {"filled_shells": {"Ta 5d": {"electrons_per_atom": 2.4, "centre_eV": -3.33, "lower_mark_eV": -4.3, "upper_mark_eV": -1.8}, "O 2p": {"electrons_per_atom": 5.1, "centre_eV": -1.95, "lower_mark_eV": -3.8, "upper_mark_eV": -0.4}}, "shares_within_0.3_eV_of_the_valence_band_top_percent": {"O 2p": 92, "Sr 4d": 4, "Ta 5d": 2, "the rest": 3}, "shares_within_0.3_eV_of_the_conduction_band_bottom_percent": {"Ta 5d": 65, "O 2p": 17, "Sr 4d": 12, "the rest": 6}, "shares_of_the_highest_filled_state_percent": {"O 2p": 92, "Sr 4d": 3, "Ta 5d": 2, "the rest": 3}, "shares_of_the_lowest_empty_state_percent": {"Ta 5d": 57, "Sr 4d": 19, "O 2p": 14, "the rest": 9}}, "structure": {"cell": {"a": 9.884, "b": 9.082, "c": 9.61, "beta": 112.72}, "sites": [["Sr", "4e", 0, 0.2393, 0.25], ["Sr", "8f", 0.1845, 0.0534, 0.0027], ["Ta", "8f", 0.0668, 0.357, 0.6228], ["O", "8f", 0.0467, 0.4499, 0.4134], ["O", "8f", 0.0552, 0.1774, 0.5208], ["O", "8f", 0.1199, 0.2914, 0.8459], ["O", "8f", 0.2311, 0.0886, 0.297]], "relaxed_in": "r²SCAN", "starting_structure": "a calculated one from the Alexandria database"}, "ground_state": {"method": "r²SCAN", "program": "our DFT code", "energy_above_hull_meV_per_atom": 68, "magnetic_order": "none"}, "run_times": {"this_property": ["Our DFT code, r²SCAN single point with density of states, 2 runs (26 atoms, 48 k-points, 567-point k-mesh for the density of states): 47 to 90 s each on 16 vCPUs.", "Of these, the runs added for the analysis of the shells (methods run: r²SCAN) used 13 vCPU-minutes.", "Of these, the runs added for the analysis of the band edges (methods run: r²SCAN) used 24 vCPU-minutes.", "A calculation may also rest on runs that weren't added for it."]}}